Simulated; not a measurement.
{"property": "core-level binding energies and their shifts (XPS)", "surface": "bare Cu₂O(111)", "species": "SiH2(NEt2)2 (bis(diethylamino)silane), after a reaction on the surface. It is split into C8H21N2Si (bonded to the surface's Cu and O) and H (bonded to the surface's Cu). Within the adsorbate 1 Si–H bond opened. Within the slab 1 Cu–O bond opened.", "structure_from": "r²SCAN+rVV10 in our DFT code relaxed it, after a search with a learned potential. That search was for the whole adsorbate and met this product on the way, so other products may lie lower, and the barrier to it wasn't calculated. In that functional it lies at -3.21 eV from the clean slab and the free adsorbate.", "series": ["Core levels of the products of the adsorption of the disubstituted silanes, SiH2X2, on bare Cu₂O(111), changing the group X", "Core levels of the products of the adsorption of SiH2(NEt2)2 on bare oxides, changing the oxide"], "slab": "The slab was cut from the bulk crystal, with 4 trilayers, of which the lowest 2 are held. Its back is bare and relaxed. Here its cell has 32 O, 64 Cu, Si, 22 H, 8 C and 2 N in all, on 1.24 nm², which makes 0.81 of the added species per nm². This is the stoichiometric face, whose singly bonded Cu have sunk sideways, 1.6 Å from their sites, and move easily. A face without them may be more stable, and wasn't tried. The clean face is metastable, as a rearranged form of a slab of 96 atoms lies about 0.1 eV lower in r²SCAN+rVV10.", "definition": "A binding energy is the energy that takes one electron out of that atom's core shell, with the other electrons relaxed and the nuclei held, as in the main line of an X-ray photoelectron spectrum (XPS). It counts from the clean face's vacuum level, with the substrate's own lines held where they are on the clean face, as spectra are aligned in practice. A measured spectrum counts from the sample's Fermi level, and so lies several eV lower, so it's the distances between the lines here, the substrate's included, that compare with one. A shift is this line less the other, so that a positive one is a higher binding energy. Its initial-state part is the change in the depth of the shell's Kohn–Sham level without a hole, and its final-state part is the rest, which is negative where the hole is better screened. Satellites, multiplets and vibrations are left out.", "method": "Plane-wave PAW DFT in VASP 6.6.1, in r²SCAN, HSE06 and PBEsol, all on that one structure, with a cutoff of 450 eV, real-space projectors, Gaussian smearing of 0.05 eV, the Γ point, and the Coulomb kernel cut off across the vacuum. The PAW files are O, Cu, Si_GW, H, C and N_GW. Each energy is the difference of two self-consistent total energies, with and without the hole (ΔSCF). The hole is spherical and has no spin, and the rest of the core is frozen. The runs have no spin. The electron leaves the slab. Our own classical correction turns the thin slab, with a hole in every cell, into a thick solid with one hole. It treats the hole as a charge in a layered dielectric (after Komsa and Pasquarello, Phys. Rev. Lett. 110, 095505, 2013), whose permittivity is the slab's own answer to a field in r²SCAN. With a hole the bands' fillings are held, with few or no empty bands, so VASP's warnings of too few bands and of their order are expected. The energy is minimised until a step gains under 3 meV, or for at most 16 steps (twice, if those still gain over 30), in PBEsol from the ground state's orbitals, and then in each other functional from the last one's. That aims at the state which grows out of the ground state, though where the hole pulls an empty level down, electrons can drift into it. Charges are Bader's, from critic2, and count the hole's own. They're only a rough guide to a shift, since a hole makes its atom's basin swell, and the border between two atoms of one element moves easily. So a species' gain of Bader electrons overstates what the hole draws from the slab, most of all where its atom is bonded to the surface. A bond here is a distance within about 0.4 Å of the sum of two covalent radii. For H that is 0.3 Å, so a line's fragment may be named without an H that bridges to the surface.", "scale": "The calculation gives only differences, so each functional is made to match one measured line of each element, which no shift depends on: Si 2p3/2 at 107.1 eV in SiH4 gas (our estimate from the 107.3 eV that Ozaki et al., 2016 give for Si 2p, which we take for the doublet's centre); N 1s at 405.52 eV in NH3 gas (as given by Jana and Herbert, 2023); C 1s at 290.84 eV in CH4 gas (as given by Wang and Chong, 2025); Cu 2p3/2 at 932.7 eV from the Fermi level in copper (as given by the X-Ray Data Booklet), with HSE06 made to match r²SCAN on Cu(hfac)(vtms) gas instead; O 1s at 539.9 eV in H2O gas (as given by Ozaki et al., 2016). ", "known_errors": "Our lab check was on OH, water and small molecules on oxides, half of them on TiO₂. r²SCAN missed 14 measured shifts between two lines of one element in one sample by 0.30 eV on average, or 11% of their mean size (HSE06 by 0.31 eV and PBEsol by 0.29 eV), and by 1.1 at most, and had the right sign in 14 of the 14 of 0.2 eV or more. It missed 4 distances between lines of unlike elements by 0.34 eV on average, or 0.16% (HSE06 by 0.26 eV and PBEsol by 0.53 eV), and by 0.5 at most. That met our own marks. It had no case like this one, with such a species on this sort of substrate, so these values' errors may be larger. A transition metal's own line in a compound is less sure: r²SCAN missed 6 measured shifts of Ti, Cr, Fe and Co between gases by 0.45 eV on average, or 18% (HSE06 by 0.30 eV). The scale of Cu is set in a metallic crystal, and carries over to other materials less well. On such scales r²SCAN's binding energies of gases were off from measurements by -0.1 to +0.1 eV for Sn, -1.2 to -0.3 eV for Ti, -1.1 to -0.3 eV for Cr, +0.3 to +0.4 eV for Fe and +0.2 to +0.9 eV for Co (at most 0.3%), and no other element was tested. A distance between such a line and another element's has that error too, and shifts between like compounds should be surer. On the molecules by which we chose the PAW files, r²SCAN's shifts differed on average from those of all-electron PySCF, whose whole core relaxes, by 0.18 eV for Si (7%; 6 molecules; 0.11 eV in the final-state part alone), 0.04 eV for N (1%; 8 molecules; 0.02 eV in the final-state part alone), 0.05 eV for C (1%; 10 molecules; 0.03 eV in the final-state part alone), 0.09 eV for Cu (16%; 3 molecules; 0.10 eV in the final-state part alone) and 0.03 eV for O (2%; 8 molecules; 0.05 eV in the final-state part alone). In tests on a few insulators and semiconductors, a line moved by 0.03 eV on average and 0.16 at most with the holes twice as far apart, at the same coverage (21 holes, in PBEsol); by 0.03 eV on average and 0.10 at most with a thicker slab (9 holes, in PBEsol); by 0.01 eV on average and 0.08 at most with a finer k-mesh (15 holes, in PBEsol); by 0.03 eV on average and 0.13 at most with a cutoff of 600 eV and exact projectors (9 holes, in r²SCAN). Between our thin slabs of one compound, the distance of the substrate's own lines from each other varies by up to about 0.4 eV (0.7 in SrTiO₃). No shift of a surface species from a free molecule was checked against measurements, and such a one also has the error of the face's vacuum level. The lines are for this coverage, and include the field of the species in the other cells. In three PBEsol tests outside metals, a quarter of the coverage moved a line by 0.14 to 0.37 eV, or 14 to 27% of the species' change to the vacuum level. A line also depends on its structure: bonds 0.02 Å shorter moved one molecule's Hf 4f by 0.22 eV.", "doubts_on_the_structure": ["Its slab is in a rearranged form, 0.1 eV below that of the clean face whose lines are given here, and its energy counts from that lower one."], "not_calculated": "The lines of 1 further sort of atom in or beside the species.", "substrate": {"about": "Its own lines are of a hole on one atom near the clean slab's middle, which is only 4 Å under its outermost atoms, moved by their initial-state shifts to the mean of that element's atoms there.", "binding_energy_eV": {"Cu 2p3/2": {"r²SCAN": 937.39, "HSE06": 937.46, "PBEsol": 937.4}, "O 1s": {"r²SCAN": 535.73, "HSE06": 535.67, "PBEsol": 536.01}}, "standard_deviation_of_those_atoms'_levels_in_r²SCAN_eV": {"Cu": 0.1, "O": 0.0}, "electronic_permittivity_in_the_slab's_middle_in_r²SCAN": 9.4, "change_of_the_vacuum_level_from_the_clean_face's_in_r²SCAN_eV": -1.43}, "lines": [{"line": "Si 2p3/2", "atom": "Si1", "which_is": "Si in C8H21N2Si, bonded to H and 2 N, and to O and Cu of the surface", "atoms_like_it_with_itself": 1, "bond_lengths_ang": {"H": [1.53], "N": [1.7, 1.81], "surface O": [1.62], "surface Cu": [2.7]}, "height_over_the_clean_face's_outermost_heavy_atom_ang": 1.3, "binding_energy_eV": {"r²SCAN": 106.86, "HSE06": 106.99, "PBEsol": 106.72}, "shifts": [{"from": "free SiH2(NEt2)2's Si bonded to 2 H and 2 N", "eV": {"r²SCAN": 0.74, "HSE06": 0.83, "PBEsol": 0.66}, "initial-state_part_in_r²SCAN_eV": 2.43, "final-state_part_in_r²SCAN_eV": -1.69}], "in_r²SCAN": {"bader_charge_without_and_with_the_hole_e": [2.97, 2.64], "species'_gain_of_bader_electrons_with_the_hole": 0.43, "correction_for_the_hole's_images_already_included_eV": 2.63}}, {"line": "N 1s", "atom": "N2", "which_is": "N in C8H21N2Si, bonded to 2 C and Si, and to Cu of the surface", "atoms_like_it_with_itself": 1, "bond_lengths_ang": {"C": [1.5, 1.5], "Si": [1.81], "surface Cu": [1.96]}, "height_over_the_clean_face's_outermost_heavy_atom_ang": 1.4, "binding_energy_eV": {"r²SCAN": 404.83, "HSE06": 404.93, "PBEsol": 404.94}, "shifts": [{"from": "free SiH2(NEt2)2's N bonded to 2 C and Si", "eV": {"r²SCAN": 1.29, "HSE06": 1.36, "PBEsol": 1.23}, "initial-state_part_in_r²SCAN_eV": 3.03, "final-state_part_in_r²SCAN_eV": -1.74}], "in_r²SCAN": {"bader_charge_without_and_with_the_hole_e": [-1.43, -1.3], "species'_gain_of_bader_electrons_with_the_hole": 0.3, "correction_for_the_hole's_images_already_included_eV": 2.68}}, {"line": "C 1s", "atom": "C3", "which_is": "C in C8H21N2Si, bonded to 2 H, N and C", "atoms_like_it_with_itself": 4, "bond_lengths_ang": {"H": [1.1, 1.1], "N": [1.46], "C": [1.52]}, "height_over_the_clean_face's_outermost_heavy_atom_ang": 3.8, "binding_energy_eV": {"r²SCAN": 291.66, "HSE06": 291.76, "PBEsol": 291.61}, "shifts": [{"from": "free SiH2(NEt2)2's C bonded to 2 H, N and C", "eV": {"r²SCAN": 0.5, "HSE06": 0.56, "PBEsol": 0.43}, "initial-state_part_in_r²SCAN_eV": 1.63, "final-state_part_in_r²SCAN_eV": -1.13}], "in_r²SCAN": {"bader_charge_without_and_with_the_hole_e": [0.39, -0.72], "species'_gain_of_bader_electrons_with_the_hole": 0.18, "range_of_the_like_atoms'_initial-state_shifts_from_this_one_eV": [-0.21, 0.17], "correction_for_the_hole's_images_already_included_eV": 3.06}}, {"line": "N 1s", "atom": "N4", "which_is": "N in C8H21N2Si, bonded to 2 C and Si", "atoms_like_it_with_itself": 1, "bond_lengths_ang": {"C": [1.46, 1.47], "Si": [1.7]}, "height_over_the_clean_face's_outermost_heavy_atom_ang": 2.6, "binding_energy_eV": {"r²SCAN": 403.92, "HSE06": 404.0, "PBEsol": 404.01}, "shifts": [{"from": "free SiH2(NEt2)2's N bonded to 2 C and Si", "eV": {"r²SCAN": 0.38, "HSE06": 0.43, "PBEsol": 0.3}, "initial-state_part_in_r²SCAN_eV": 1.66, "final-state_part_in_r²SCAN_eV": -1.28}], "in_r²SCAN": {"bader_charge_without_and_with_the_hole_e": [-1.56, -1.34], "species'_gain_of_bader_electrons_with_the_hole": 0.2, "correction_for_the_hole's_images_already_included_eV": 2.87}}, {"line": "C 1s", "atom": "C5", "which_is": "C in C8H21N2Si, bonded to 3 H and C", "atoms_like_it_with_itself": 4, "bond_lengths_ang": {"H": [1.09, 1.09, 1.09], "C": [1.52]}, "height_over_the_clean_face's_outermost_heavy_atom_ang": 3.8, "binding_energy_eV": {"r²SCAN": 290.54, "HSE06": 290.64, "PBEsol": 290.49}, "shifts": [{"from": "free SiH2(NEt2)2's C bonded to 3 H and C", "eV": {"r²SCAN": 0.34, "HSE06": 0.42, "PBEsol": 0.26}, "initial-state_part_in_r²SCAN_eV": 1.37, "final-state_part_in_r²SCAN_eV": -1.03}], "in_r²SCAN": {"bader_charge_without_and_with_the_hole_e": [0.0, -1.1], "species'_gain_of_bader_electrons_with_the_hole": 0.14, "range_of_the_like_atoms'_initial-state_shifts_from_this_one_eV": [-0.07, 0.24], "correction_for_the_hole's_images_already_included_eV": 3.08}}, {"line": "Cu 2p3/2", "atom": "Cu6", "which_is": "surface Cu bonded to 2 H and O, and to Si of the species", "atoms_like_it_with_itself": 1, "bond_lengths_ang": {"H": [1.67, 1.78], "O": [1.92], "species Si": [2.7]}, "height_over_the_clean_face's_outermost_heavy_atom_ang": -0.3, "binding_energy_eV": {"r²SCAN": 938.11, "HSE06": 938.23, "PBEsol": 938.12}, "shifts": [{"from": "the substrate's own line", "eV": {"r²SCAN": 0.71, "HSE06": 0.77, "PBEsol": 0.72}, "initial-state_part_in_r²SCAN_eV": 0.19, "final-state_part_in_r²SCAN_eV": 0.52}], "in_r²SCAN": {"bader_charge_without_and_with_the_hole_e": [0.43, 0.98], "correction_for_the_hole's_images_already_included_eV": 2.4}}, {"line": "O 1s", "atom": "O7", "which_is": "surface O bonded to 2 Cu, and to Si of the species", "atoms_like_it_with_itself": 1, "bond_lengths_ang": {"Cu": [1.85, 2.02], "species Si": [1.62]}, "height_over_the_clean_face's_outermost_heavy_atom_ang": 0.0, "binding_energy_eV": {"r²SCAN": 536.32, "HSE06": 536.3, "PBEsol": 536.43}, "shifts": [{"from": "the substrate's own line", "eV": {"r²SCAN": 0.59, "HSE06": 0.63, "PBEsol": 0.43}, "initial-state_part_in_r²SCAN_eV": -0.28, "final-state_part_in_r²SCAN_eV": 0.87}], "in_r²SCAN": {"bader_charge_without_and_with_the_hole_e": [-1.43, -0.88], "correction_for_the_hole's_images_already_included_eV": 2.51}}, {"line": "Cu 2p3/2", "atom": "Cu8", "which_is": "surface Cu bonded to H and O", "atoms_like_it_with_itself": 1, "bond_lengths_ang": {"H": [1.63], "O": [1.9]}, "height_over_the_clean_face's_outermost_heavy_atom_ang": -0.9, "binding_energy_eV": {"r²SCAN": 937.87, "HSE06": 938.02, "PBEsol": 937.86}, "shifts": [{"from": "the substrate's own line", "eV": {"r²SCAN": 0.48, "HSE06": 0.55, "PBEsol": 0.47}, "initial-state_part_in_r²SCAN_eV": 0.09, "final-state_part_in_r²SCAN_eV": 0.39}], "in_r²SCAN": {"bader_charge_without_and_with_the_hole_e": [0.36, 0.88], "correction_for_the_hole's_images_already_included_eV": 2.34}}, {"line": "Cu 2p3/2", "atom": "Cu9", "which_is": "surface Cu bonded to O, and to N of the species", "atoms_like_it_with_itself": 1, "bond_lengths_ang": {"O": [1.84], "species N": [1.96]}, "height_over_the_clean_face's_outermost_heavy_atom_ang": -0.4, "binding_energy_eV": {"r²SCAN": 938.05, "HSE06": 938.16, "PBEsol": 938.0}, "shifts": [{"from": "the substrate's own line", "eV": {"r²SCAN": 0.66, "HSE06": 0.7, "PBEsol": 0.6}, "initial-state_part_in_r²SCAN_eV": -0.02, "final-state_part_in_r²SCAN_eV": 0.68}], "in_r²SCAN": {"bader_charge_without_and_with_the_hole_e": [0.54, 1.13], "correction_for_the_hole's_images_already_included_eV": 2.42}}], "agreement_of_the_functionals": {"shifts_whose_sign_they_agree_on": 9, "shifts_whose_sign_they_disagree_on": 0, "their_mean_span": "0.13 eV, or 21% of the shifts' mean size"}, "clean_face's_top_atoms'_binding_energies_in_r²SCAN_eV": ["O bonded to 3 Cu, 0.0 Å deep: 535.11", "Cu bonded to 2 O, 0.7 Å deep: 937.66", "O bonded to 4 Cu, 1.1 Å deep: 536.13", "Cu bonded to O, 1.2 Å deep: 937.54", "O bonded to 4 Cu, 2.5 Å deep: 535.58"], "structure": {"about": "In Å, with z along the outward normal. The atoms with lines are numbered, and the rest of the species and the slab's nearest atoms follow.", "cell_ang": [[11.965, 0.0, 0.0], [-5.982, 10.362, 0.0], [0.0, 0.0, 24.0]], "atoms": ["Si1 0.00 0.00 0.00", "N2 -1.78 0.27 0.16", "C3 1.07 0.19 2.51", "N4 0.79 -0.66 1.35", "C5 2.44 0.85 2.46", "Cu6 1.45 1.67 -1.55", "O7 0.33 -0.95 -1.27", "Cu8 3.75 1.21 -2.16", "Cu9 -2.14 0.61 -1.74", "H 0.39 1.47 -0.13", "C -2.48 -1.15 2.16", "C -2.53 -0.94 0.66", "C -2.15 1.51 0.91", "C -3.63 1.83 0.85", "H -1.46 -1.18 2.53", "H -3.02 -0.37 2.71", "H -2.96 -2.10 2.39", "H -2.10 -1.81 0.15", "H -3.57 -0.87 0.31", "H -1.83 1.41 1.95", "H -1.58 2.33 0.47", "H -4.25 1.08 1.35", "H -3.97 1.89 -0.19", "H -3.81 2.80 1.32", "C 0.79 -3.15 1.03", "C 1.60 -1.89 1.26", "H 0.25 -3.10 0.07", "H 0.05 -3.30 1.82", "H 1.45 -4.02 0.99", "H 2.15 -1.98 2.20", "H 2.36 -1.80 0.47", "H 0.29 0.96 2.57", "H 0.97 -0.41 3.42", "H 2.61 1.45 3.36", "H 3.23 0.11 2.39", "H 2.52 1.51 1.60", "H 2.73 0.79 -0.96", "O -2.26 1.13 -3.50", "Cu -1.05 -1.77 -2.18", "O 3.85 1.18 -4.06", "O 0.66 3.22 -2.36", "Cu 2.22 -0.59 -1.89", "Cu 2.37 3.90 -2.04", "O 6.78 2.57 -2.37", "Cu 7.67 -1.73 -2.04", "O 6.30 -0.84 -1.24", "Cu 6.42 0.81 -1.98", "Cu 8.11 3.81 -1.98", "O -2.69 -2.59 -2.42", "Cu 5.27 3.49 -1.87", "Cu 6.34 5.64 -2.17", "Cu 2.25 0.36 -4.49", "Cu 4.75 -1.51 -1.87", "Cu -0.81 0.34 -4.34", "Cu 3.85 2.95 -4.53", "O 3.13 -2.22 -2.38", "Cu -3.68 0.24 -4.30", "Cu 0.75 2.99 -4.18", "Cu 5.37 0.26 -4.54", "O 9.50 4.71 -1.26"]}, "run_times": ["the ground state of a slab in VASP, in PBEsol and then r²SCAN and then HSE06, with its answer to a field (129 atoms): 3,780 s on 16 vCPUs (Intel Xeon).", "a core hole of a slab in VASP, in PBEsol and then r²SCAN and then HSE06, 9 runs (129 atoms): 1,699 to 2,883 s each on 16 vCPUs (AMD EPYC, Intel Xeon)."]}